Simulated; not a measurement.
{"formula": "BiTeI", "space_group": "P3m1", "property": "an insulator's quasiparticle gap, as photoemission measures it", "method": {"name": "G₀W₀, starting from the crystal as relaxed in r²SCAN+rVV10", "program": "dft", "settings": {"start": "HSE06"}, "as_run": ["G₀W₀ from HSE06, by the DFT code, on the structure that r²SCAN+rVV10 relaxed in the DFT code, with the screening's full dependence on frequency and without spin–orbit coupling or phonons."], "by_quantity": ["band gap, least direct gap: G₀W₀ from HSE06"], "in_general": "One step of many-body perturbation theory corrects a starting functional's band edges for screened exchange and correlation. Excitons, phonons and spin–orbit coupling, which usually lower absorption edges, are left out. Started from r²SCAN it averaged 0.1 eV above 24 simple solids' measured gaps, and started from HSE06 0.3, scattering by 0.2. From r²SCAN, shallow filled d levels left gaps too narrow, by 1.4 eV in CuCl and 0.5 in ZnO, probably partly because our basis is incomplete. The DFT code calculates the quasiparticle levels. Our own scripts extrapolate them in plane waves and k-points, interpolate the corrections onto the crystal's denser bands, and for heavy atoms may estimate spin–orbit coupling from its effect in r²SCAN.", "caveats": ["It is sometimes given in P3, a subgroup of this structure's P3m1."]}, "notes": ["G₀W₀ from HSE06, by the DFT code, on the structure that r²SCAN+rVV10 relaxed in the DFT code, with the screening's full dependence on frequency and without spin–orbit coupling or phonons."], "caution": "Some of these results are doubtful; see the notes after them.", "values": {"band_gap_by_G₀W₀_from_HSE06_in_eV": 1.93, "least_direct_gap_by_G₀W₀_from_HSE06_in_eV": 1.97, "excess_of_the_least_direct_gap_over_the_band_gap_by_G₀W₀_from_HSE06_in_eV": 0.04}, "structure": {"cell": {"a": 4.357, "c": 7.012}, "sites": [["Bi", "1a", 0, 0, 0], ["Te", "1b", "1/3", "2/3", 0.2426], ["I", "1c", "2/3", "1/3", 0.7005]], "relaxed_in": "r²SCAN+rVV10", "starting_structure": "a calculated one from the Materials Project"}, "notes_on_the_results": {"notes": ["Band gap by G₀W₀: 1.93 eV, indirect, from a point near k = (0.04, 0.02, 0.48) to A. At their nearest, the two edges' k-points lie 0.10 Å⁻¹ apart. The least direct gap is 1.97 eV, at A. Here k is in the reciprocal axes of the conventional cell.", "In HSE06, G₀W₀'s two edge states lie 1.70 eV apart. With bare exact exchange in place of HSE06's exchange and correlation they would lie 5.6 eV apart, so screening takes back 3.7 eV. The quasiparticles' weights Z are 0.78 at the top and 0.80 at the bottom.", "Convergence: 144 k-points, with the screening and the empty bands cut off at 100 eV, give an unconverged 1.88 eV. Extrapolating the mesh, from 72 and 144 points, changes that by 0.00 eV. Extrapolating the basis, by runs with harder PAW files and cutoffs of up to 260 eV on a coarser mesh, from r²SCAN, and by a remainder that is fitted to higher cutoffs in small cells, changes it by +0.05 eV. An edge lies between the mesh's points, where the correction is interpolated. The numerical error is about ±0.05 eV, mostly from the basis.", "Spin–orbit coupling narrows r²SCAN's gap by 1.14 eV."], "on_the_method": {"caveats": ["An edge lies between the mesh's points, where the correction is interpolated. The numerical error is about ±0.05 eV, mostly from the basis."], "uncertainty_of_the_calculation": {"band gap": "0.05 eV"}}}, "run_times": {"this_calculation": ["G₀W₀@HSE06 quasiparticle energies with their ground state (3 atoms, 72 k-points, 286 bands, 100 eV screening cutoff): 11 min on 4 vCPUs (Intel Xeon).", "G₀W₀@HSE06 quasiparticle energies with their ground state (3 atoms, 144 k-points, 286 bands, 100 eV screening cutoff): 16 min on 16 vCPUs (Intel Xeon).", "G₀W₀@r²SCAN quasiparticle energies with their ground state, 4 runs (3 atoms, 2×2×2 k-mesh): from 27 s (286 bands, 100 eV screening cutoff) to 8.0 min (1,126 bands, 260 eV screening cutoff) on 4 vCPUs (Intel Xeon), summing to 11 min.", "r²SCAN+rVV10 single point with band energies (3 atoms, 108 k-points, bands at 26 k-points): 18 s on 4 vCPUs (Intel Xeon).", "r²SCAN single point, 2 runs (3 atoms): 6 s (108 k-points) and 10 s (450 k-points) on 4 vCPUs (Intel Xeon).", "r²SCAN single point with band energies, 8 runs (3 atoms, 108 k-points): from 6 s (bands at 3 k-points) to 16 s (bands at 10 k-points) on 4 vCPUs (Intel Xeon), summing to 84 s.", "r²SCAN+SOC single point with band energies (3 atoms, 108 k-points, with a search for the band edges over many further k-points): 1.8 min on 16 vCPUs (Intel Xeon).", "r²SCAN+SOC single point with band energies (3 atoms, 108 k-points, bands at 8 k-points): 44 s on 4 vCPUs (Intel Xeon).", "Together these used 6.5 vCPU-hours."]}}